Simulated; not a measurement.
{"material": "amorphous SiO₂/largely crystalline HfO₂ with an oxide layer of 75% Lu and 25% P", "family": "dipole layers between amorphous silica and largely crystalline hafnia", "design": {"dopant": "Lu", "codopant": "P", "share": 25}, "added_cations_1e14_per_cm2": {"Lu": 5.44, "P": 1.81}, "method": "Learned potentials made this structure. NEP89 quenched the two films, and PET-MAD relaxed them, and then, with every mass set to 25 u, melted the middle of the stack at 5000 K, held it at 3200 K for 4.5 ps, cooled it to 1400 K in 9 ps and then to 100 K, and relaxed it. r²SCAN at 500 eV (PAW, Γ point, dipole correction) then relaxed it for up to 12 steps, towards 0.12 eV/Å. Atoms tagged 0 stayed where the potentials put them, and those tagged 2 moved as one body. The undoped stacks' and crystalline oxides' values were calculated beforehand in the DFT code, with the same PAW files. A threshold shift is the vacuum step of a blank, which is the same stack with a layer of HfO₂, less this stack's. In trials with P alone, no chain of bonds joined the silica to the hafnia in 3 of 16 cells. The shift of such a cell is that of two separate faces with the oxide between them, and not of a bonded gate stack.", "check_against_measurements": "This method missed its check: for six elements, differences between mean shifts were 0.32 V off, where 0.25 was allowed and predicting no change gives 0.44. That supports a large change's direction, and not its size. The other quantities are unchecked. No measured shift was compared for Lu. No measured shift was compared for P.", "limits": "There is no silicon channel, gate metal or fixed charge, and the layer was put at the interface by hand. The potentials have no explicit long-range electrostatics. PET-MAD's energies favour large dipoles more than r²SCAN's do, so it probably exaggerates differences between layers. The slab's free faces can set its gap. The melt's height is fixed by an assumed volume for each oxide, which the added thickness mostly repeats.", "note": "This is one small glass. Its step scatters from glass to glass by 0.6 to 1.2 V, depending on the layer, so only the mean of many is a prediction. A state's shares are as the DFT code divides it among the atoms, and another division would give other shares.", "zero_of_the_shifts": "The blank only adds HfO₂ to HfO₂, which should shift nothing, yet its vacuum step lies 0.26 ± 0.05 V from that of the stack with no layer, for an unknown cause. So the zero of these shifts is unsure by about that much, and those from the blank were mostly more negative than the measured ones.", "threshold_shift_of_all_cells_V": {"mean": -0.301, "standard_error": 0.088, "cells": 125, "mean_from_the_stack_with_no_layer": -0.046}, "r2SCAN": {"vacuum_step_hafnia_less_silica_eV": -0.432, "slab_gap_eV": 3.945, "highest_filled_state_shares": {"O": 0.95, "Si": 0.0, "Hf": 0.04, "Lu": 0.01, "P": 0.0}, "lowest_empty_state_shares": {"O": 0.61, "Si": 0.19, "Hf": 0.12, "Lu": 0.08, "P": 0.0}, "threshold_shift_V": -0.956, "largest_force_left_eV_per_angstrom": 0.113, "dopants": {"Lu": {"effective_coordination_number": 5.03, "oxygen_bond_angstrom": 2.204, "share_of_its_oxygens_on_Si": 0.34, "share_of_its_oxygens_on_Hf": 0.76}, "P": {"effective_coordination_number": 3.98, "oxygen_bond_angstrom": 1.538, "share_of_its_oxygens_on_Si": 0.0, "share_of_its_oxygens_on_Hf": 1.0}}, "Si_O_Si_bridges": 42, "oxygens_on_one_Si": 12, "O_O_bonds": 0}, "structure_from_the_learned_potentials": {"cell_angstrom": [10.5, 10.5, 29.0], "elements": "O O O Si O O Si Si O O O O O O Si O O Si Si O O O Si O O Si Si Si Si O O O Si Si O O O O O O O O O Si O Si O O O O O O Si Si Si O Si O Si O Si O O Si O Si Si O O O O O O O Hf O O O Hf O O O Hf O O O O Hf Hf Hf O Hf Hf Hf O Hf Hf O Hf O Hf Hf O O O Hf Hf O O O O O Hf O O O Hf O O O Hf Hf O Hf O Hf Hf O O O O O O O O O Hf O O O O O O O O O O Lu O P O P O O O O O O O Lu Lu O O Lu Lu Lu", "tags": "0010101110110011100001100000111101010111100011001100110001111111000011002121222112111212221121211121112122122111121222122221211111122211222212121111111111111111111111", "positions_angstrom": [[1.993, 1.491, 8.658], [4.124, 2.274, 7.262], [3.105, 8.302, 11.64], [9.264, 4.665, 5.737], [8.933, 8.73, 9.627], [5.684, 2.677, 5.23], [4.811, 9.895, 9.336], [3.802, 3.946, 11.013], [8.275, 0.725, 10.098], [8.797, 4.752, 7.292], [7.261, 9.294, 11.58], [0.847, 5.851, 9.642], [2.145, 7.383, 7.722], [10.11, 0.345, 8.414], [6.654, 5.011, 10.11], [3.959, 0.233, 12.936], [3.524, 3.397, 9.554], [0.971, 0.713, 7.651], [4.201, 2.12, 5.656], [4.209, 0.537, 5.294], [8.827, 8.846, 5.747], [3.682, 2.84, 12.235], [8.77, 10.152, 8.963], [0.707, 1.694, 6.368], [6.186, 9.282, 5.726], [2.077, 8.446, 6.489], [9.853, 7.606, 6.057], [4.667, 9.713, 6.114], [3.154, 1.591, 13.268], [5.467, 7.842, 12.586], [8.035, 3.965, 9.939], [6.448, 4.83, 8.505], [0.854, 7.152, 8.686], [9.409, 5.157, 12.906], [7.365, 2.613, 7.361], [5.371, 4.459, 11.066], [4.688, 10.034, 7.703], [3.249, 9.996, 9.755], [1.116, 10.05, 11.446], [1.062, 8.362, 9.766], [3.415, 2.421, 14.648], [10.065, 7.369, 7.683], [2.804, 2.816, 5.083], [7.881, 3.848, 8.279], [5.683, 0.493, 10.246], [7.724, 2.689, 13.461], [1.689, 9.894, 7.094], [1.978, 3.761, 7.36], [0.907, 7.024, 12.106], [6.913, 6.529, 10.709], [3.549, 8.567, 5.814], [7.71, 10.076, 7.75], [0.975, 10.193, 13.08], [1.176, 5.672, 11.26], [2.926, 2.761, 8.229], [8.186, 3.61, 5.064], [1.425, 3.113, 5.974], [5.431, 8.47, 9.849], [7.083, 0.417, 11.138], [7.328, 1.472, 12.386], [6.242, 7.979, 11.185], [8.182, 4.082, 12.74], [8.971, 6.719, 12.774], [2.215, 9.145, 10.633], [9.304, 6.249, 5.321], [7.235, 2.443, 5.739], [7.643, 9.903, 6.14], [7.726, 0.898, 5.448], [0.051, 4.644, 11.834], [2.706, 5.084, 11.383], [0.268, 4.088, 5.404], [0.856, 7.983, 5.505], [8.237, 4.748, 23.883], [9.52, 8.164, 20.349], [1.693, 2.996, 23.507], [7.783, 7.036, 16.33], [8.235, 1.249, 23.879], [0.222, 9.997, 22.122], [9.608, 8.246, 22.408], [3.697, 3.156, 18.163], [9.993, 9.56, 13.285], [0.22, 2.998, 22.12], [1.069, 8.797, 17.294], [7.087, 5.563, 18.262], [9.384, 4.595, 20.306], [2.945, 10.004, 21.924], [1.786, 7.394, 15.992], [1.694, 9.997, 23.51], [1.694, 6.495, 23.503], [6.945, 6.496, 23.511], [8.298, 0.656, 16.859], [8.198, 9.065, 16.804], [4.36, 8.248, 22.406], [10.322, 1.219, 17.881], [2.988, 8.249, 23.876], [5.046, 10.215, 19.687], [3.004, 5.838, 16.183], [9.908, 9.693, 18.23], [6.941, 2.996, 23.508], [8.767, 2.461, 14.712], [2.639, 3.209, 19.844], [5.21, 4.514, 18.195], [0.545, 1.248, 23.936], [1.752, 5.071, 19.783], [2.988, 4.746, 23.874], [9.608, 1.247, 22.408], [7.288, 2.319, 16.37], [5.797, 8.25, 23.936], [5.47, 2.996, 22.118], [1.857, 9.087, 13.898], [9.423, 1.224, 19.932], [6.531, 2.971, 18.144], [10.122, 3.883, 16.026], [2.946, 6.498, 21.92], [10.012, 8.563, 15.983], [5.472, 6.498, 22.121], [4.355, 1.246, 22.408], [0.547, 4.749, 23.933], [6.464, 9.36, 15.843], [8.196, 9.997, 21.925], [6.943, 9.997, 23.508], [9.606, 4.747, 22.408], [8.238, 8.247, 23.881], [3.157, 6.643, 19.751], [0.547, 8.244, 23.934], [8.486, 9.831, 19.836], [3.882, 8.751, 13.411], [1.636, 4.389, 16.323], [4.751, 4.518, 16.206], [4.036, 1.3, 20.253], [3.978, 6.273, 17.943], [8.194, 6.497, 21.925], [0.222, 6.496, 22.114], [5.796, 4.747, 23.933], [4.317, 8.302, 20.244], [6.786, 0.535, 19.858], [4.359, 4.746, 22.404], [5.794, 1.246, 23.934], [2.941, 2.992, 21.921], [2.987, 1.248, 23.884], [3.65, 6.071, 14.335], [8.192, 3.0, 21.924], [7.392, 8.804, 18.55], [5.474, 9.998, 22.115], [4.102, 9.593, 15.362], [5.521, 1.145, 16.126], [0.47, 2.096, 16.114], [8.163, 2.987, 19.703], [6.39, 2.952, 14.358], [8.045, 5.75, 17.075], [1.55, 1.202, 13.344], [5.213, 10.139, 16.253], [4.748, 9.938, 17.717], [1.686, 0.143, 17.214], [9.566, 5.701, 17.511], [9.141, 2.93, 17.664], [1.581, 7.619, 18.875], [10.158, 5.172, 14.389], [1.294, 2.274, 18.772], [0.296, 7.492, 14.306], [2.528, 2.168, 16.65], [4.341, 4.791, 20.137], [7.931, 4.53, 16.109], [10.333, 6.279, 19.607], [4.661, 4.143, 14.15], [9.659, 8.351, 11.497]]}, "structure_after_r2SCAN": {"cell_angstrom": [10.5, 10.5, 29.0], "elements": "O O O Si O O Si Si O O O O O O Si O O Si Si O O O Si O O Si Si Si Si O O O Si Si O O O O O O O O O Si O Si O O O O O O Si Si Si O Si O Si O Si O O Si O Si Si O O O O O O O Hf O O O Hf O O O Hf O O O O Hf Hf Hf O Hf Hf Hf O Hf Hf O Hf O Hf Hf O O O Hf Hf O O O O O Hf O O O Hf O O O Hf Hf O Hf O Hf Hf O O O O O O O O O Hf O O O O O O O O O O Lu O P O P O O O O O O O Lu Lu O O Lu Lu Lu", "tags": "0010101110110011100001100000111101010111100011001100110001111111000011002121222112111212221121211121112122122111121222122221211111122211222212121111111111111111111111", "positions_angstrom": [[1.993, 1.491, 8.658], [4.124, 2.274, 7.262], [3.061, 8.193, 11.566], [9.264, 4.665, 5.737], [8.946, 8.688, 9.613], [5.684, 2.677, 5.23], [4.779, 9.825, 9.32], [3.773, 3.887, 11.019], [8.254, 0.648, 10.097], [8.797, 4.752, 7.292], [7.218, 9.154, 11.531], [0.804, 5.814, 9.593], [2.145, 7.383, 7.722], [10.11, 0.345, 8.414], [6.627, 4.94, 10.109], [3.901, 0.13, 12.788], [3.561, 3.362, 9.543], [0.971, 0.713, 7.651], [4.201, 2.12, 5.656], [4.209, 0.537, 5.294], [8.827, 8.846, 5.747], [3.611, 2.74, 12.202], [8.786, 10.112, 8.954], [0.707, 1.694, 6.368], [6.186, 9.282, 5.726], [2.077, 8.446, 6.489], [9.853, 7.606, 6.057], [4.667, 9.713, 6.114], [3.085, 1.462, 13.204], [5.407, 7.723, 12.547], [8.025, 3.935, 9.939], [6.435, 4.801, 8.498], [0.854, 7.152, 8.686], [9.394, 4.907, 12.906], [7.365, 2.613, 7.361], [5.353, 4.392, 11.074], [4.688, 10.034, 7.703], [3.222, 9.943, 9.723], [1.152, 10.047, 11.431], [1.029, 8.347, 9.75], [3.436, 2.173, 14.614], [10.065, 7.369, 7.683], [2.804, 2.816, 5.083], [7.881, 3.848, 8.279], [5.664, 0.388, 10.236], [7.749, 2.42, 13.474], [1.689, 9.894, 7.094], [1.978, 3.761, 7.36], [0.832, 6.908, 12.041], [6.902, 6.459, 10.692], [3.549, 8.567, 5.814], [7.71, 10.076, 7.75], [0.919, 10.049, 13.048], [1.116, 5.563, 11.201], [2.926, 2.761, 8.229], [8.186, 3.61, 5.064], [1.425, 3.113, 5.974], [5.374, 8.375, 9.804], [7.062, 0.28, 11.106], [7.307, 1.263, 12.381], [6.167, 7.878, 11.145], [8.165, 3.83, 12.762], [8.934, 6.461, 12.809], [2.182, 9.105, 10.609], [9.304, 6.249, 5.321], [7.235, 2.443, 5.739], [7.643, 9.903, 6.14], [7.726, 0.898, 5.448], [0.017, 4.496, 11.762], [2.652, 5.006, 11.325], [0.268, 4.088, 5.404], [0.856, 7.983, 5.505], [8.073, 4.243, 23.83], [9.372, 7.675, 20.292], [1.529, 2.49, 23.454], [7.726, 6.64, 16.132], [8.071, 0.744, 23.826], [0.057, 9.492, 22.069], [9.444, 7.741, 22.355], [3.623, 2.723, 18.082], [9.942, 9.408, 13.201], [0.055, 2.493, 22.067], [0.963, 8.364, 17.283], [6.924, 5.253, 18.093], [9.244, 4.112, 20.252], [2.78, 9.498, 21.871], [1.744, 7.025, 15.943], [1.53, 9.492, 23.456], [1.53, 5.99, 23.45], [6.78, 5.991, 23.458], [8.242, 0.261, 16.762], [8.115, 8.669, 16.663], [4.196, 7.743, 22.352], [10.249, 0.779, 17.825], [2.824, 7.743, 23.822], [4.857, 9.712, 19.651], [2.908, 5.411, 16.126], [9.806, 9.254, 18.162], [6.776, 2.491, 23.455], [8.827, 2.148, 14.665], [2.566, 2.724, 19.779], [5.11, 4.126, 18.166], [0.381, 0.742, 23.882], [1.619, 4.571, 19.722], [2.824, 4.241, 23.82], [9.443, 0.742, 22.355], [7.249, 1.958, 16.372], [5.632, 7.745, 23.883], [5.306, 2.49, 22.064], [1.812, 8.913, 13.831], [9.286, 0.729, 19.868], [6.475, 2.611, 18.128], [10.075, 3.465, 15.966], [2.782, 5.993, 21.866], [9.963, 8.213, 15.877], [5.308, 5.993, 22.068], [4.191, 0.741, 22.355], [0.383, 4.244, 23.88], [6.33, 9.004, 15.754], [8.031, 9.492, 21.871], [6.779, 9.492, 23.454], [9.442, 4.242, 22.355], [8.074, 7.742, 23.828], [2.988, 6.153, 19.713], [0.383, 7.739, 23.881], [8.362, 9.331, 19.755], [3.832, 8.706, 13.317], [1.564, 3.964, 16.302], [4.716, 4.177, 16.178], [3.889, 0.827, 20.184], [3.826, 5.826, 17.916], [8.03, 5.992, 21.872], [0.058, 5.991, 22.061], [5.632, 4.241, 23.879], [4.162, 7.8, 20.19], [6.622, -0.046, 19.774], [4.195, 4.241, 22.35], [5.63, 0.741, 23.881], [2.777, 2.487, 21.867], [2.822, 0.743, 23.83], [3.514, 5.61, 14.277], [8.028, 2.495, 21.87], [7.358, 8.309, 18.385], [5.31, 9.493, 22.062], [3.988, 9.475, 15.275], [5.468, 0.817, 16.211], [0.425, 1.668, 16.083], [8.066, 2.506, 19.665], [6.42, 2.586, 14.396], [7.949, 5.398, 16.966], [1.495, 1.06, 13.373], [5.129, 9.82, 16.231], [4.635, 9.481, 17.653], [1.61, -0.315, 17.184], [9.438, 5.369, 17.484], [9.086, 2.517, 17.612], [1.432, 7.151, 18.853], [10.174, 4.854, 14.36], [1.217, 1.789, 18.741], [0.338, 7.2, 14.256], [2.489, 1.708, 16.576], [4.22, 4.316, 20.096], [7.896, 4.139, 16.047], [10.201, 5.8, 19.57], [4.723, 3.862, 14.137], [9.491, 8.148, 11.521]]}, "run_times": ["melt and quench of 2 cells with the learned potential PET-MAD, 64 runs (166 atoms): 4,031 to 7,036 s each on 4 vCPUs (AMD EPYC).", "r²SCAN relaxation, 126 runs (166 atoms): 109 to 1,159 s each on 16 vCPUs (AMD EPYC, Intel Xeon).", "HSE06 single point, 4 runs (166 atoms): 487 to 1,197 s each on 16 vCPUs (AMD EPYC, Intel Xeon)."]}